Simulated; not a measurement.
{"property": "hyperfine couplings of a paramagnetic defect, as ESR and ENDOR would see them", "host": "wurtzite AlN", "formula": "AlN", "defect": "Re on a site of Al", "symbol": "Re_Al", "charge": 2, "spin_S": "1", "method": "Every coupling is calculated by DFT, and not measured, in the plane-wave PAW program VASP 6.6.1 (a patched build), with the tensors as in Szász, Hornos, Marsman and Gali (Phys. Rev. B 88, 075202). Each is under its method's name: the screened hybrid HSE06; DD-PBE0, an unscreened hybrid with a share of 1/ε∞ = 0.236 of exact exchange (with ε∞ from r²SCAN in our DFT code); the meta-GGA r²SCAN; or the GGA PBEsol. With less exact exchange a trapped carrier tends to spread further. The cell has 160 sites, on r²SCAN's lattice from our DFT code, with the Γ point alone, a cutoff of 400 eV and the PAW files Al_GW, N and Re_pv. The starting structure and the spin came from an earlier search over sites, shapes and spins, in r²SCAN and HSE06 in our DFT code. HSE06 relaxed it at that spin, aiming at forces under 0.05 eV/Å. Each method was then made self-consistent at that one structure and spin, from HSE06's orbitals. To show the one k-point's error, which is probably smaller in the hybrids, PBEsol was also run on a 2×2×2 Monkhorst–Pack mesh. The contact term includes VASP's perturbative term for the core's polarisation at N and Re, which VASP finds with a GGA's potential in every method. It leaves out the frozen core's polarisation at Al. No quadrupole coupling is given for Re, as the field gradient there depends too much on the PAW file or on spin–orbit coupling. No zero-field splitting is given, since this method can't give one for spins on heavier atoms or on separate anions. The calculation is scalar-relativistic, with no spin–orbit coupling, and so has no g shift and no orbital term. It has no vibrations either. Nuclear spins, moments and abundances are from EasySpin's table, after Stone (IAEA INDC(NDS)-0658 and 0650).", "lab_check": "For transition-metal guests' own nuclei, the method missed its check against 28 measured couplings: HSE06's median error in a coupling's size was 39%, with 8 within 30%. DD-PBE0's was 39%, r²SCAN's 51% and PBEsol's 48%. Even the 16 d³ and d⁵ ions of V to Fe, which have little orbital moment, were all too small in size in HSE06, by 30 to 57%. The 5 d⁷ and d⁸ ions of Co, Ni and Cu, whose orbital term is left out, were all too large, by 15 to 216%. For nuclei other than transition-metal guests' own, the method passed its check against 73 measured couplings of 45 centres: HSE06's median error in a coupling's size was 7%, with 65 within 30%. DD-PBE0's was 7%, r²SCAN's 10% and PBEsol's 19%. HSE06's median error in 16 measured quadrupole couplings' sizes was 8%, and 58 of 71 centres had the point group of their source's model. Signs weren't checked, and many of the measured values were read from abstracts or from others' tables. Another 8 measured centres have no finished calculation.", "known_error": "In tests in HSE06 on a few centres, the largest coupling of the atom with the most spin changed by up to 7% in a cell twice as large (5 centres, in SiC, AlN, Si₃N₄ and HfO₂), by up to 3% with a higher cutoff and finer grids (9 centres), and by under 1% when relaxed further (10). In the first two of those tests, weaker couplings changed by up to 11% and 6%. All of those were at the Γ point. For five more centres in smaller cells of InGaZnO₄, In₂O₃ and ZnO, three of them at a mean-value point, the higher cutoff and finer grids changed none by over 4%. In narrower gaps the spin reaches further, and the errors are larger: for Se⁺ in Si, in PBEsol, 512 sites on a mesh changed the nearest Si's coupling by about 20%, and a weaker one by over a factor of two. Each PAW file was tested on a few small radicals or free ions, against all-electron X2C in PySCF in the same functional, with the coupling's operator by our own code. Each isotope below has VASP's error in a for the worst test with s-like spin, and for the worst with pure p or d spin, whose a comes from polarisation alone, where there was such a test. Those errors are percentages of the all-electron HSE06 value, and a positive one lies on the side away from zero. With p or d spin, much of r²SCAN's and PBEsol's difference from HSE06 in a is this error in the core's treatment, so b and the atoms' spins compare the functionals more fairly. The field gradients weren't tested in that way. Quadrupole couplings of B, Zn, Ga, Ge and In may be somewhat off. Searching 47 defects again, with three times the random moves, found a state that was over 0.1 eV lower at 5 of their 154 stable charges (3%), all in oxides.", "definitions": "Couplings are for H = S·A·I, with the state's whole spin S, and include the sign of the isotope's magnetic moment. The isotropic part a is the contact term. The axial part b is half of the dipolar principal value of largest size, so an axial tensor has a + 2b along its axis and a − b across it. At g = 2, 28.0 MHz splits a line by 1 mT. Vzz is the electric field gradient's principal value of largest size, and η is |Vxx − Vyy|/|Vzz|. In the methods other than HSE06, b and Vzz are from the principal values whose axes lie nearest to HSE06's. An atom's spin is the net spin, in electrons, of all the space that is nearer to it than to any other atom, so a vacancy's is shared among its neighbours. The parts by angular momentum are those within its PAW sphere, which misses much of a diffuse orbital and can take in some of a neighbour's. Places are in Å from the defect's middle. They and the axes are in the Cartesian frame of the primitive cell below. A small v is a vacancy.", "notes": ["Spin lies in the d shell of Re. Except in high-spin d⁵ and octahedral d³, the missing orbital term can change its couplings by up to a factor of three, or even their sign.", "No a is given for Re. ", "Re's b may be too large, through its PAW file.", "The quadrupole coupling of Al may be somewhat too small, through its PAW file."], "structure_in_HSE06": {"in_words": "One Re lies on a 4-fold site of Al, with 4 N at 1.91 to 1.97 Å.", "atoms_as_element_x_y_z_spin": ["Re 0.00 0.00 0.00 1.41", "N 1.61 0.93 -0.46 0.10", "N -1.61 0.93 -0.46 0.10", "N 0.00 -1.86 -0.46 0.10", "N 0.00 0.00 1.97 0.12"]}, "spin_on_all_atoms_by_element": {"HSE06": {"Al": 0.14, "N": 0.46, "Re": 1.41}, "DD-PBE0": {"Al": 0.14, "N": 0.46, "Re": 1.4}, "r²SCAN": {"Al": 0.15, "N": 0.5, "Re": 1.35}, "PBEsol": {"Al": 0.17, "N": 0.56, "Re": 1.27}, "PBEsol on the mesh": {"Al": 0.17, "N": 0.56, "Re": 1.27}}, "isotopes": {"¹⁸⁷Re": {"I": "5/2", "γ/2π_MHz/T": 9.817, "Q_barn": 2.07, "natural_abundance_percent": 62.6, "tests_on_radicals": {"with pure d spin": {"all_electron_a_in_HSE06_MHz": -1908, "VASP's_error_percent": {"HSE06": -3, "r²SCAN": 2, "PBEsol": 18}}}}, "²⁷Al": {"I": "5/2", "γ/2π_MHz/T": 11.103, "Q_barn": 0.1466, "natural_abundance_percent": 100.0, "tests_on_radicals": {"with s-like spin": {"all_electron_a_in_HSE06_MHz": 640, "VASP's_error_percent": {"HSE06": -1, "r²SCAN": -5, "PBEsol": 0}}, "with pure p spin": {"all_electron_a_in_HSE06_MHz": -118, "VASP's_error_percent": {"HSE06": 4, "r²SCAN": 11, "PBEsol": -4}}, "VASP's_error_in_b_in_HSE06_percent": 0}}, "¹⁴N": {"I": "1", "γ/2π_MHz/T": 3.078, "Q_barn": 0.02044, "natural_abundance_percent": 99.632, "tests_on_radicals": {"with s-like spin": {"all_electron_a_in_HSE06_MHz": 127, "VASP's_error_percent": {"HSE06": 2, "r²SCAN": 13, "PBEsol": 5}}, "with pure p spin": {"all_electron_a_in_HSE06_MHz": 26.2, "VASP's_error_percent": {"HSE06": 6, "r²SCAN": 67, "PBEsol": 22}}, "VASP's_error_in_b_in_HSE06_percent": 3}}}, "about_the_shells": "No symmetry was imposed on the runs. The approximate point group has those of the crystal's operations that keep the nearby atoms within 0.07 Å (0.2 Å in a flexible network, if its bonds match), and the main spins and their couplings within 15%, in HSE06 or on a mesh if one was run. Spins and tensors are averaged over it, since the supercell and its k-point often have less symmetry than the defect. Where they split like nuclei by more than that, the group found is too low. A shell is the nuclei of one element that lie about as far from the defect's middle and whose principal values match within about 5% of the largest, by symmetry or by chance. Its values are their mean, and its place, neighbours and axis are those of one of them. Only the defect's own atoms, those with the most spin and the most strongly coupled are given, and none that lies nearly as close to the defect's image in the next cell. The values are for one frozen structure, whose spin can be gathered on fewer atoms than ESR finds. A real centre that hops or tunnels between like distortions shows their average, and one on another of the host's sites may differ.", "approximate_point_group": "C3v", "shells": [{"nucleus": "¹⁸⁷Re", "count": 1, "role": "the defect's own and the one with the most spin in HSE06", "place_Å": "0.00 0.00 0.00", "neighbours": "4 N at 1.91 to 1.97 Å", "spin_on_each_atom": {"HSE06": 1.405, "DD-PBE0": 1.4, "r²SCAN": 1.355, "PBEsol": 1.268, "PBEsol on the mesh": 1.269}, "spin_in_its_sphere_in_HSE06": {"s": 0.016, "p": -0.001, "d": 1.422}, "axial_b_MHz": {"HSE06": 56.6, "DD-PBE0": 56.6, "r²SCAN": 49.9, "PBEsol": 54.2, "PBEsol on the mesh": 54.6}, "axis_of_b_in_HSE06": "0.00 0.00 1.00"}, {"nucleus": "²⁷Al", "count": 3, "place_Å": "1.59 0.92 -2.43", "from_the_nearest_atom_with_the_most_spin_Å": 3.05, "neighbours": "4 N at 1.85 to 1.97 Å", "spin_on_each_atom": {"HSE06": 0.011, "DD-PBE0": 0.011, "r²SCAN": 0.012, "PBEsol": 0.014, "PBEsol on the mesh": 0.014}, "spin_in_its_sphere_in_HSE06": {"s": 0.003, "p": 0.005, "d": 0.002}, "isotropic_a_MHz": {"HSE06": 15.1, "DD-PBE0": 15.3, "r²SCAN": 16.5, "PBEsol": 17.7, "PBEsol on the mesh": 17.6}, "axial_b_MHz": {"HSE06": 1.44, "DD-PBE0": 1.45, "r²SCAN": 1.45, "PBEsol": 1.51, "PBEsol on the mesh": 1.52}, "principal_values_in_HSE06_MHz": [18.0, 13.9, 13.4], "axis_of_b_in_HSE06": "-0.16 -0.09 0.98", "quadrupole_coupling_eQVzz/h_MHz": {"HSE06": 10.4, "DD-PBE0": 10.4, "r²SCAN": 10.0, "PBEsol": 10.1, "PBEsol on the mesh": 10.0}, "η_in_HSE06": 0.45}, {"nucleus": "²⁷Al", "count": 6, "place_Å": "-1.57 2.77 0.17", "from_the_nearest_atom_with_the_most_spin_Å": 3.19, "neighbours": "4 N at 1.86 to 1.95 Å", "spin_on_each_atom": {"HSE06": 0.01, "DD-PBE0": 0.01, "r²SCAN": 0.011, "PBEsol": 0.012, "PBEsol on the mesh": 0.012}, "spin_in_its_sphere_in_HSE06": {"s": 0.002, "p": 0.005, "d": 0.001}, "isotropic_a_MHz": {"HSE06": 9.44, "DD-PBE0": 9.56, "r²SCAN": 10.6, "PBEsol": 10.8, "PBEsol on the mesh": 10.5}, "axial_b_MHz": {"HSE06": 1.24, "DD-PBE0": 1.24, "r²SCAN": 1.26, "PBEsol": 1.29, "PBEsol on the mesh": 1.3}, "principal_values_in_HSE06_MHz": [11.9, 8.31, 8.1], "axis_of_b_in_HSE06": "-0.10 0.97 0.22", "quadrupole_coupling_eQVzz/h_MHz": {"HSE06": 7.94, "DD-PBE0": 7.94, "r²SCAN": 7.6, "PBEsol": 7.66, "PBEsol on the mesh": 7.64}, "η_in_HSE06": 0.44}, {"nucleus": "²⁷Al", "count": 3, "place_Å": "-1.59 0.92 2.65", "from_the_nearest_atom_with_the_most_spin_Å": 3.22, "neighbours": "4 N at 1.87 to 1.96 Å", "spin_on_each_atom": {"HSE06": 0.012, "DD-PBE0": 0.012, "r²SCAN": 0.013, "PBEsol": 0.015, "PBEsol on the mesh": 0.016}, "spin_in_its_sphere_in_HSE06": {"s": 0.002, "p": 0.006, "d": 0.002}, "isotropic_a_MHz": {"HSE06": 7.87, "DD-PBE0": 7.99, "r²SCAN": 8.92, "PBEsol": 9.13, "PBEsol on the mesh": 9.56}, "axial_b_MHz": {"HSE06": 1.39, "DD-PBE0": 1.39, "r²SCAN": 1.39, "PBEsol": 1.5, "PBEsol on the mesh": 1.5}, "principal_values_in_HSE06_MHz": [10.6, 6.59, 6.38], "axis_of_b_in_HSE06": "0.81 -0.47 -0.36", "quadrupole_coupling_eQVzz/h_MHz": {"HSE06": 6.49, "DD-PBE0": 6.5, "r²SCAN": 6.26, "PBEsol": 6.32, "PBEsol on the mesh": 6.31}, "η_in_HSE06": 0.19}, {"nucleus": "¹⁴N", "count": 1, "place_Å": "0.00 0.00 1.97", "from_the_nearest_atom_with_the_most_spin_Å": 1.97, "neighbours": "3 Al at 1.96 Å and 1 Re at 1.97 Å", "spin_on_each_atom": {"HSE06": 0.118, "DD-PBE0": 0.119, "r²SCAN": 0.126, "PBEsol": 0.138, "PBEsol on the mesh": 0.138}, "spin_in_its_sphere_in_HSE06": {"p": 0.054}, "isotropic_a_MHz": {"HSE06": -1.29, "DD-PBE0": -1.3, "r²SCAN": 1.68, "PBEsol": -1.42, "PBEsol on the mesh": -1.41}, "core's_part_of_a_in_HSE06_MHz": -2.31, "axial_b_MHz": {"HSE06": -1.92, "DD-PBE0": -1.91, "r²SCAN": -1.81, "PBEsol": -1.76, "PBEsol on the mesh": -1.76}, "principal_values_in_HSE06_MHz": [-5.14, 0.63, 0.63], "axis_of_b_in_HSE06": "0.00 0.00 1.00", "quadrupole_coupling_eQVzz/h_MHz": {"HSE06": 1.49, "DD-PBE0": 1.48, "r²SCAN": 1.48, "PBEsol": 1.28, "PBEsol on the mesh": 1.27}, "η_in_HSE06": 0.0}, {"nucleus": "¹⁴N", "count": 3, "place_Å": "1.61 0.93 -0.46", "from_the_nearest_atom_with_the_most_spin_Å": 1.91, "neighbours": "1 Re at 1.91 Å and 3 Al at 1.95 to 1.97 Å", "spin_on_each_atom": {"HSE06": 0.098, "DD-PBE0": 0.099, "r²SCAN": 0.106, "PBEsol": 0.114, "PBEsol on the mesh": 0.114}, "spin_in_its_sphere_in_HSE06": {"p": 0.042}, "isotropic_a_MHz": {"HSE06": -1.03, "DD-PBE0": -1.04, "r²SCAN": 1.43, "PBEsol": -1.09, "PBEsol on the mesh": -1.09}, "core's_part_of_a_in_HSE06_MHz": -1.83, "axial_b_MHz": {"HSE06": 1.8, "DD-PBE0": 1.79, "r²SCAN": 1.75, "PBEsol": 1.71, "PBEsol on the mesh": 1.72}, "principal_values_in_HSE06_MHz": [-4.26, 2.56, -1.38], "quadrupole_coupling_eQVzz/h_MHz": {"HSE06": 1.02, "DD-PBE0": 1.01, "r²SCAN": 1.06, "PBEsol": 0.85, "PBEsol on the mesh": 0.84}, "η_in_HSE06": 0.68}, {"nucleus": "¹⁴N", "count": 6, "place_Å": "-1.55 2.69 2.05", "from_the_nearest_atom_with_the_most_spin_Å": 3.72, "neighbours": "4 Al at 1.87 to 1.90 Å", "spin_on_each_atom": {"HSE06": 0.003, "DD-PBE0": 0.003, "r²SCAN": 0.004, "PBEsol": 0.005, "PBEsol on the mesh": 0.005}, "spin_in_its_sphere_in_HSE06": {"p": 0.002}, "isotropic_a_MHz": {"HSE06": 0.43, "DD-PBE0": 0.43, "r²SCAN": 0.5, "PBEsol": 0.54, "PBEsol on the mesh": 0.53}, "core's_part_of_a_in_HSE06_MHz": -0.07, "axial_b_MHz": {"HSE06": 0.13, "DD-PBE0": 0.13, "r²SCAN": 0.12, "PBEsol": 0.14, "PBEsol on the mesh": 0.14}, "principal_values_in_HSE06_MHz": [0.68, 0.35, 0.26], "axis_of_b_in_HSE06": "-0.21 0.76 0.61", "quadrupole_coupling_eQVzz/h_MHz": {"HSE06": 0.05, "DD-PBE0": 0.05, "r²SCAN": 0.05, "PBEsol": 0.05, "PBEsol on the mesh": 0.06}}, {"nucleus": "¹⁴N", "count": 1, "place_Å": "0.00 0.00 -2.84", "from_the_nearest_atom_with_the_most_spin_Å": 2.84, "neighbours": "4 Al at 1.89 to 1.99 Å", "spin_on_each_atom": {"HSE06": -0.005, "DD-PBE0": -0.004, "r²SCAN": -0.004, "PBEsol": -0.002, "PBEsol on the mesh": -0.002}, "spin_in_its_sphere_in_HSE06": {"s": -0.001, "p": -0.005}, "isotropic_a_MHz": {"HSE06": -0.6, "DD-PBE0": -0.6, "r²SCAN": -0.52, "PBEsol": -0.24, "PBEsol on the mesh": -0.23}, "core's_part_of_a_in_HSE06_MHz": 0.2, "axial_b_MHz": {"HSE06": 0.04, "DD-PBE0": 0.04, "r²SCAN": 0.08, "PBEsol": 0.06, "PBEsol on the mesh": 0.06}, "principal_values_in_HSE06_MHz": [-0.64, -0.64, -0.52], "quadrupole_coupling_eQVzz/h_MHz": {"HSE06": 0.83, "DD-PBE0": 0.82, "r²SCAN": 0.81, "PBEsol": 0.81, "PBEsol on the mesh": 0.8}, "η_in_HSE06": 0.0}], "agreement_between_methods": {"about": "Each is against HSE06. The overlap is 1 − Σ|s − s′|/Σ(|s| + |s′|) over all atoms, and is 1 where their spins are the same. The counts and the mean are over the shells above that have a principal value of 5 MHz or more in HSE06, and the mean is of the changes' sizes, in the principal value whose axis lies nearest to that of HSE06's largest. DD-PBE0 has nearly HSE06's share of exact exchange in this host, so their agreement is little test.", "DD-PBE0": {"overlap_of_the_atoms'_spins": 1.0, "shells_with_the_same_sign_of_a": "4 of 4", "same_strongest_shell": true, "mean_change_in_the_largest_principal_value_percent": 1}, "r²SCAN": {"overlap_of_the_atoms'_spins": 0.97, "shells_with_the_same_sign_of_a": "3 of 4", "same_strongest_shell": true, "mean_change_in_the_largest_principal_value_percent": 22}, "PBEsol": {"overlap_of_the_atoms'_spins": 0.93, "shells_with_the_same_sign_of_a": "4 of 4", "same_strongest_shell": true, "mean_change_in_the_largest_principal_value_percent": 11}}, "host_crystal": {"space_group": "P6_3mc", "primitive_cell_Å": ["3.1071 0.0000 0.0000", "-1.5536 2.6908 0.0000", "0.0000 0.0000 4.9789"], "supercell_matrix": [[-4, 0, 0], [1, -2, 2], [2, 5, 0]], "nearest_image_Å": 12.4}, "run_times": ["a rough start in PBEsol or PBEsol+U, an HSE06 relaxation, and the couplings in HSE06 and then in the three other methods, and in PBEsol on a mesh, in VASP (160 atoms): 12,980 s on 16 vCPUs (Intel Xeon)."]}